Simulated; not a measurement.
{"formula": "Ni3In", "space_group": "Pmmn", "property": "altermagnetism and spin splitting", "method": {"name": "r²SCAN", "program": "dft", "known_error": "Its classing of a given order agreed with a second analysis for all 137 antiferromagnets in our tests, so it is as sure as the calculated order and structure."}, "caution": "The crystal's structure or ground state is in some doubt; see the notes after the results.", "structure": {"origin_choice": 2, "cell": {"a": 4.202, "b": 5.271, "c": 4.573}, "sites": [["Ni", "2a", 0.25, 0.25, 0.2055], ["Ni", "4e", 0.25, 0.5068, 0.6566], ["In", "2b", 0.25, 0.75, 0.156]], "relaxed_in": "r²SCAN", "starting_structure": "a calculated one from the Alexandria database"}, "values": {"is_altermagnet": false, "largest_spin_moment_within_a_sphere_μB": 0.4}, "ground_state": {"method": "r²SCAN", "program": "dft", "energy_above_hull_meV_per_atom": 70, "magnetic_order": "antiferromagnetic"}, "notes_on_the_results": {"notes": ["In the calculated order, spins are parallel out to 2.71 Å, and opposed in all of the Ni1–Ni2 pairs at 2.85 Å and in none of the Ni2–Ni2 pairs at 3.66 Å. An element's sites are numbered as they come in the structure. The real crystal's pattern can be another.", "It isn't an altermagnet, since a translation takes one spin's atoms to the other's, which makes the two spins' bands the same at every k-point. None of the orders that were searched is one.", "The remaining notes are on the crystal's structure and ground state.", "Another structure of this formula, one from the Materials Project in space group P6_3/mmc, lies 19 meV per atom below the crystal.", "DFT often gives a metal weak moments that the real one lacks, so this one's may not be real."]}}